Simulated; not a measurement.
{"formula": "Co5AuS8", "space_group": "F-43m", "property": "Mössbauer parameters", "of": {"nucleus": "197Au"}, "method": {"name": "r²SCAN", "program": "dft", "known_error": "In our tests on ten salts, and no alloy, its splittings missed the measured ones by 0.4 mm/s on average, and by as much where they were small."}, "notes": ["The parameters are for atoms at rest. They are calculated with harder PAW data than usual. Velocities are for the γ ray of 77.3 keV.", "The hyperfine field rests on the calculated magnetic order, leaves out its orbital and dipolar parts, which can be as large, and isn't given as a value. It has hardly been tested at this nucleus, and may be several times off.", "The values leave out spin–orbit coupling.", "The remaining notes are on the crystal's structure and ground state.", "Without a U, r²SCAN can turn an insulating sulfide or selenide with moments into a metal, as r²SCAN did GaV₄S₈ in our tests, though most such metals had no gap in HSE06 either.", "r²SCAN can give a metal moments that are too large, or that the real one lacks, and can choose the wrong order."], "caution": "The crystal's structure or ground state is in some doubt; see the notes after the results.", "structure": {"cell": {"a": 9.559}, "sites": [["Au", "4a", 0, 0, 0], ["Co", "4c", 0.25, 0.25, 0.25], ["Co", "16e", 0.6257, 0.6257, 0.6257], ["S", "16e", 0.3865, 0.3865, 0.3865], ["S", "16e", 0.8572, 0.8572, 0.8572]], "relaxed_in": "r²SCAN", "starting_structure": "a guess, made by putting other elements into a known structure and scaling its cell"}, "values": {"sites": {"Au": {"isomer_shift_mm_per_s": null, "quadrupole_splitting_mm_per_s": 0, "contact_hyperfine_field_T": null}}}, "ground_state": {"method": "r²SCAN", "program": "dft", "energy_above_hull_meV_per_atom": 40, "magnetic_order": "ferromagnetic"}, "notes_on_the_results": {"notes": ["At Au the isomer shift comes out as +0.34 mm/s.", "At Au the calculation gives a contact hyperfine field of +7.7 T, counted as positive along the crystal's net spin moment.", "By Löwdin's projections, Au's d orbitals hold 9.57 electrons. These counts move charge from anions to cations, so they compare only between sites with like neighbours, and to about 0.03 electron.", "The isomer shift is against a source in Pt, from the density at the nucleus by a straight line that is fitted to the measured shifts of 12 sites. It misses those by nearly a fifth of their range, so the shift isn't given as a value.", "The remaining notes are on the crystal's structure and ground state.", "The Co ions lie on a symmetry axis and, by a rough count from the net moment, may have their d level partly filled. Uniform strains that split it led to no clearly lower state, but no run started from a Jahn–Teller distortion that alternates from ion to ion. So r²SCAN could have missed a gap that needs such a distortion, or an order of the orbitals or charges."]}, "run_times": {"this_property": ["r²SCAN single point with electric field gradients (14 atoms, 1,024 k-points, spin-polarised, 800 eV cutoff): 82 s on 16 vCPUs (AMD EPYC).", "r²SCAN single point with electric field gradients (14 atoms, 432 k-points, spin-polarised, 800 eV cutoff): 2.3 min on 4 vCPUs (AMD EPYC).", "r²SCAN single point (14 atoms, 8×8×8 k-mesh, spin-polarised): 28 s on 16 vCPUs (AMD EPYC).", "Together these used 38 vCPU-minutes."]}}